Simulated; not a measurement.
{"formula": "ScPS4", "space_group": "P2_1/c", "property": "one free layer's structure and bands, and the energy to peel it off the crystal", "method": {"name": "r²SCAN+rVV10, with HSE06 for the gap that is marked so", "program": "dft", "known_error": "In our tests its exfoliation energies lay within the wide scatter of measurements for three crystals and 35% under the one measurement for a fourth, the gaps of 11 monolayers were on average a fifth narrower than tunnelling spectra give on a substrate (which itself narrows them), and the ionisation energies of three dichalcogenides were within 0.15 eV of the usual values on a substrate, so that with the narrow gaps their affinities came out 0.4 to 0.6 eV too large, while wide-gap BN's ionisation energy was 1.5 eV too small. Those tests were all without HSE06."}, "notes": ["The layer's values leave out spin–orbit coupling.", "The shortest contact between the crystal's layers is S–S.", "The layer was relaxed with about 14 Å of vacuum between its images, keeping its symmetry, and wasn't tested for distortions or unstable vibrations. Its cell is converged to about 0.3% by its stress, with any steps made between relaxations in fixed cells.", "The space group and the ground state are the bulk crystal's, as are the sizes of the errors in the later notes, though their warnings about the method hold for the layer too.", "The remaining notes are on the crystal's structure and ground state.", "The gap in r²SCAN+rVV10 is typically 20 to 30% too narrow, by our tests."], "caution": "Some of these results are doubtful; see the notes after them.", "values": {"exfoliation_energy_meV_per_Å2": 15.3, "exfoliation_energy_meV_per_atom": 49, "layer_band_gap_eV": 2.18, "layer_gap_is_direct": true, "layer_valence_top_at": "Γ", "layer_conduction_bottom_at": "Γ", "layer_band_gap_hse06_eV": 2.94, "layer_ionisation_energy_eV": 6.68, "layer_electron_affinity_eV": 4.5, "layer_magnetic_order": "none", "layer_thickness_between_outermost_nuclei_Å": 4.97, "layer_strain_when_freed_percent": {"least": -0.2, "greatest": 0.1}, "layer_spacing_in_the_crystal_Å": 6.76, "shortest_contact_between_layers_Å": 3.63}, "structure": {"free_layer": {"layer_group_in_its_standard_setting": "p2_1/b11", "cell": {"a": 6.369, "b": 12.167, "gamma": 90.0}, "columns": ["element", "x", "y", "height_Å"], "atoms": [["Sc", 0.6777, 0.1455, -0.401], ["Sc", 0.8223, 0.6455, -0.401], ["Sc", 0.1777, 0.3545, 0.401], ["Sc", 0.3223, 0.8545, 0.401], ["P", 0.7306, 0.3977, -1.316], ["P", 0.7694, 0.8976, -1.316], ["P", 0.2306, 0.1023, 1.316], ["P", 0.2694, 0.6023, 1.316], ["S", 0.7428, 0.5306, -2.486], ["S", 0.7572, 0.0306, -2.486], ["S", 0.5466, 0.7806, -1.697], ["S", 0.9534, 0.2806, -1.697], ["S", 0.0395, 0.8067, -1.55], ["S", 0.4605, 0.3067, -1.55], ["S", 0.2249, 0.5551, -0.641], ["S", 0.2751, 0.0551, -0.641], ["S", 0.7249, 0.9449, 0.641], ["S", 0.7751, 0.4449, 0.641], ["S", 0.5395, 0.6933, 1.55], ["S", 0.9605, 0.1933, 1.55], ["S", 0.0466, 0.7194, 1.697], ["S", 0.4534, 0.2194, 1.697], ["S", 0.2428, 0.9694, 2.486], ["S", 0.2572, 0.4694, 2.486]], "relaxed_in": "r²SCAN+rVV10"}, "bulk_crystal": {"cell": {"a": 7.952, "b": 6.361, "c": 12.188, "beta": 121.79}, "sites": [["Sc", "4e", 0.0598, 0.1735, 0.1663], ["P", "4e", 0.1939, 0.2275, 0.4645], ["S", "4e", 0.0953, 0.7259, 0.5876], ["S", "4e", 0.2281, 0.5442, 0.8862], ["S", "4e", 0.2504, 0.0518, 0.8658], ["S", "4e", 0.3673, 0.2425, 0.657]], "relaxed_in": "r²SCAN+rVV10", "starting_structure": "a calculated one from the Open Quantum Materials Database"}}, "ground_state": {"method": "r²SCAN+rVV10", "program": "dft", "energy_above_hull_meV_per_atom": 0, "magnetic_order": "none"}, "notes_on_the_results": {"notes": ["Where the edges lie is less sure than the gap, since other valleys may come close.", "In HSE06, by the DFT code, at the same positions and without spin–orbit coupling, the layer's gap is 2.94 eV, direct or nearly so. The crystal's gap in HSE06 is 2.77 eV."]}, "run_times": {"this_property": ["r²SCAN+rVV10 single point, 12 runs (24 atoms, 32 k-points): 6 to 10 s each on 16 vCPUs (AMD EPYC), summing to 99 s.", "r²SCAN+rVV10 single point, 2 runs (24 atoms, 8 k-points, cell with vacuum): 30 to 38 s each on 4 vCPUs (AMD EPYC).", "r²SCAN+rVV10 relaxation in a fixed cell, 4 runs (24 atoms, 8 k-points, cell with vacuum): from 16 s (5 steps) to 23 s (7 steps) on 16 vCPUs (AMD EPYC), summing to 75 s.", "r²SCAN+rVV10 single point with band energies, 2 runs (24 atoms, 8 k-points, cell with vacuum): 16 s (bands at 28 k-points) and 17 s (bands at 10 k-points) on 16 vCPUs (AMD EPYC).", "HSE06 single point with band energies (24 atoms, 4 k-points, bands at 1 k-point, cell with vacuum): 33 s on 32 vCPUs (AMD EPYC).", "HSE06 single point with band energies (24 atoms, 18 k-points, bands at 2 k-points): 23 s on 16 vCPUs (AMD EPYC).", "Together these used 83 vCPU-minutes."]}}